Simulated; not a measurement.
{"formula": "Ca5Ga3", "space_group": "I4/mcm", "property": "surface energy and work function", "of": {"face": "(0 0 1)", "termination": "half a plane of Ga, with 2 Ca at 1.58 Å beneath it as cut"}, "method": {"name": "r²SCAN on a slab", "program": "dft", "known_error": "In our r²SCAN tests on four faces of Fe and Ni, work functions were 0.25 to 1.0 eV too low, and Fe's mean surface energy matched measurement; other magnets' are untested."}, "notes": ["The slab was started in the crystal's magnetic order, and no other was tried at the face.", "The surface stress is rough: in our test on one face of a metal, it went from 0.8 to 1.9 N/m with the mesh and the thickness.", "The cut leaves half of one plane on each side, and a face that ends in a whole plane can have very different values.", "The cut breaks 16.0 Ca–Ga (3.31 to 3.72 Å) and 6.4 Ca–Ca (3.55 Å) bonds per nm², for the two new faces together.", "The slab is bare and stoichiometric. A learned potential (PET-OMat) chose its cut and starting positions, from which r²SCAN relaxed it. A reconstruction may have been missed, and no other thickness was tried."], "caution": "The crystal's structure or ground state is in some doubt; see the notes after the results.", "structure": {"cell": {"a": 7.914, "c": 14.886}, "sites": [["Ca", "4c", 0, 0, 0], ["Ca", "16l", 0.1789, 0.6789, 0.1436], ["Ga", "4a", 0, 0, 0.25], ["Ga", "8h", 0.391, 0.891, 0]], "relaxed_in": "r²SCAN", "starting_structure": "a calculated one from the Materials Project", "slab": {"atoms": 32, "thickness_A": 14.9, "surface_cell": {"a": 7.91, "b": 7.91, "gamma": 90.0}}}, "values": {"surface_energy_J_per_m2": 0.65, "work_function_eV": 3.18, "tensile_surface_stress_averaged_over_directions_N_per_m": -0.6, "outer_atoms_move_out_from_slab_middle_A": {"Ga": -0.92}}, "ground_state": {"method": "r²SCAN", "program": "dft", "energy_above_hull_meV_per_atom": 6, "magnetic_order": "ferromagnetic", "kind_of_order_is_decided_in_this_method": false}, "notes_on_the_results": {"notes": ["Another cut of this face gives 0.69 J/m², as the mean of its two sides.", "The remaining notes are on the crystal's structure and ground state.", "The magnetic order is undecided, since the lowest states are too close to rank with confidence. DFT often gives a metal weak moments that the real one lacks, so this one's may not be real."]}, "run_times": {"this_property": ["The learned potential PET-OMat, first guess at the structure, which DFT may not use (16 atoms): 9 s on 4 vCPUs (Intel Xeon).", "The learned potential PET-OMat, screening and relaxations of candidate slabs, 3 runs (at most 96 atoms): from 58 s (1 face) to 4.8 min (14 faces) on 16 vCPUs, summing to 7.1 min.", "r²SCAN relaxation in a fixed cell, 8 runs (spin-polarised, cell with vacuum): from 76 s (32 atoms, 25 k-points, 5 steps) to 12 min (64 atoms, 12 k-points, 5 steps) on 16 vCPUs (AMD EPYC), summing to 50 min.", "r²SCAN single point, 13 runs (spin-polarised): from 73 s (16 atoms, 432 k-points) to 15 min (64 atoms, 24 k-points, cell with vacuum) on 16 vCPUs (AMD EPYC), summing to 75 min.", "Together these used 35 vCPU-hours.", "These runs were for 8 cuts of its faces together."]}}